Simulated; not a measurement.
{"formula": "W2C", "space_group": "Pbcn", "property": "dilute substitutional solute", "of": {"solute": "O", "on_the_site_of": "C"}, "method": {"name": "r²SCAN supercell, relaxed in a fixed cell and corrected for its strain", "program": "dft", "known_error": "In pure non-magnetic metals, plain r²SCAN missed 22 measured heats of solution by 0.13 eV on average and up to 0.5, 32 changes of volume by 0.6 Å³ and up to 3.8, with transition metals' the worst, and 18 bindings with a vacancy by 0.07 eV and up to 0.2, and all three heats at saturation were 0.3 to 0.7 eV too high; no compound was checked."}, "notes": ["One atom of O took the place of one of C in a supercell of 48 atoms that repeats every 9.3 Å, and the atoms were relaxed in the fixed cell.", "No site between the atoms was calculated. Each relaxation kept its starting symmetry, so a lower form with less would have been missed. Zero-point motion and the entropy of vibrations are left out.", "The values leave out spin–orbit coupling."], "values": {"replaces": "C", "heat_of_solution_from_its_element_eV": -0.32, "chemical_potential_of_the_replaced_atom_for_that_heat_from_its_element_eV": -0.35, "heat_of_solution_at_saturation_eV": 2.84, "change_of_volume_Å3_per_solute_atom": 0.9}, "structure": {"cell": {"a": 4.716, "b": 6.079, "c": 5.207}, "sites": [["W", "8d", 0.244, 0.1232, 0.0811], ["C", "4c", 0, 0.3788, 0.25]], "relaxed_in": "r²SCAN", "starting_structure": "a calculated one from the Materials Project"}, "ground_state": {"method": "r²SCAN", "program": "dft", "energy_above_hull_meV_per_atom": 110, "magnetic_order": "none"}, "notes_on_the_results": {"notes": ["Its heat of solution on C is −0.32 eV, counted from O₂ molecules, so dissolving it gives off heat. That is for the growth of the host that favours the solute most, with a chemical potential, counted from the element at 0 K, of −0.35 eV for C, in equilibrium with elemental W. At saturation the heat on C is 2.84 eV, with chemical potentials, counted from the elements at 0 K, of −3.15 eV for O and −0.35 eV for C, in equilibrium with elemental W and solid WO₂ from the Materials Project. The higher that is, the less dissolves there. The other elements' sites weren't calculated, and may be cheaper. The host lies 110 meV per atom above its competing phases, which set the chemical potentials. Its own atoms' are on average that much higher, and one element's may be several times that, which would shift the heats.", "Relaxing moves the nearest atoms: 6 W by 0.06 Å outwards on average. By the cell's stress and the host's bulk modulus, each atom of O would swell the crystal by 0.9 Å³, or 7% of a mean atom's volume. No moment was put on the solute."]}, "run_times": {"this_property": ["Choice of a supercell: 2 s on 16 vCPUs (AMD EPYC).", "r²SCAN single point, 5 runs: from 10 s (12 atoms, 1,024 k-points) to 2.8 min (48 atoms, 256 k-points) on 16 vCPUs (AMD EPYC), summing to 4.2 min.", "r²SCAN relaxation in a fixed cell, 2 runs (48 atoms, 3×3×3 k-mesh): 28 s (4 steps) and 49 s (7 steps) on 16 vCPUs (AMD EPYC).", "Together these used 89 vCPU-minutes.", "Its runs, timed or not, include those on the perfect crystal, but not any shared ones behind its elements' energies and its competing phases."]}}